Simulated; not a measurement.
{"formula": "LiBaAuSe2", "space_group": "Cmme", "property": "band gap", "method": {"name": "HSE06, without phonons or spin–orbit coupling, but for the values that name the coupling", "program": "dft", "known_error": "In our tests on 150 semiconductors to which it gave 1 to 4 eV, HSE06 missed the measured gap by 0.3 eV on average, and was up to about 1 eV too narrow in ionic ones."}, "notes": ["The change that spin–orbit coupling makes to the gap is from HSE06 made self-consistent with it.", "In our tests on 16 gaps under 4 eV, HSE06 with the coupling was 0.2 eV narrower than measured on average, and it can be 1 eV narrower in an ionic crystal.", "Coordinates of k are in the reciprocal axes of the conventional cell."], "values": {"band_gap_eV": 1.71, "gap_type": "indirect", "valence_top_at": "zone-boundary point k = (0, 0, 0.5)", "conduction_bottom_at": "zone-boundary point k = (0, 1, 0)", "least_direct_gap_eV": 1.93, "least_direct_gap_at": "zone-boundary point k = (0, 1, 0)", "band_gap_with_spin_orbit_eV": 1.61, "least_direct_gap_with_spin_orbit_eV": 1.8}, "structure": {"cell": {"a": 6.058, "b": 14.139, "c": 5.786}, "sites": [["Li", "4a", 0.25, 0, 0], ["Ba", "4g", 0, 0.25, 0.2697], ["Au", "4d", 0, 0, 0.5], ["Se", "8m", 0, 0.1279, 0.7803]], "relaxed_in": "r²SCAN+rVV10", "starting_structure": "a calculated one from the Alexandria database"}, "ground_state": {"method": "r²SCAN+rVV10", "program": "dft", "energy_above_hull_meV_per_atom": 37, "band_gap_eV": 1.24, "band_gap_with_spin_orbit_eV": 1.14, "magnetic_order": "none"}, "run_times": {"this_property": ["HSE06 single point with band energies, 2 runs (10 atoms): 26 s (3×3×3 k-mesh, bands at 2 k-points) and 32 s (75 k-points, bands at 3 k-points) on 16 vCPUs (Intel Xeon).", "HSE06+SOC single point with band energies (10 atoms, 3×3×3 k-mesh, bands at 2 k-points): 2.3 min on 16 vCPUs (Intel Xeon).", "Together these used 53 vCPU-minutes."]}}